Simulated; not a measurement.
{"material": "amorphous SiO₂/largely crystalline HfO₂ with an oxide layer of 75% Nb and 25% Zr", "family": "dipole layers between amorphous silica and largely crystalline hafnia", "design": {"dopant": "Nb", "codopant": "Zr", "share": 25}, "added_cations_1e14_per_cm2": {"Nb": 5.44, "Zr": 1.81}, "method": "Learned potentials made this structure. NEP89 quenched the two films, and PET-MAD relaxed them, and then, with every mass set to 25 u, melted the middle of the stack at 5000 K, held it at 3200 K for 4.5 ps, cooled it to 1400 K in 9 ps and then to 100 K, and relaxed it. r²SCAN at 500 eV (PAW, Γ point, dipole correction) then relaxed it for up to 12 steps, towards 0.12 eV/Å. Atoms tagged 0 stayed where the potentials put them, and those tagged 2 moved as one body. The undoped stacks' and crystalline oxides' values were calculated beforehand in the DFT code, with the same PAW files. A threshold shift is the vacuum step of a blank, which is the same stack with a layer of HfO₂, less this stack's.", "check_against_measurements": "This method missed its check: for six elements, differences between mean shifts were 0.32 V off, where 0.25 was allowed and predicting no change gives 0.44. That supports a large change's direction, and not its size. The other quantities are unchecked. No measured shift was compared for Nb. No measured shift was compared for Zr.", "limits": "There is no silicon channel, gate metal or fixed charge, and the layer was put at the interface by hand. The potentials have no explicit long-range electrostatics. PET-MAD's energies favour large dipoles more than r²SCAN's do, so it probably exaggerates differences between layers. The slab's free faces can set its gap. The melt's height is fixed by an assumed volume for each oxide, which the added thickness mostly repeats.", "note": "This is one small glass. Its step scatters from glass to glass by 0.6 to 1.2 V, depending on the layer, so only the mean of many is a prediction. A state's shares are as the DFT code divides it among the atoms, and another division would give other shares.", "zero_of_the_shifts": "The blank only adds HfO₂ to HfO₂, which should shift nothing, yet its vacuum step lies 0.26 ± 0.05 V from that of the stack with no layer, for an unknown cause. So the zero of these shifts is unsure by about that much, and those from the blank were mostly more negative than the measured ones. This layer's mean shift is negative from the blank and positive from the stack with no layer, so the calculation doesn't show which way it moves a threshold.", "threshold_shift_of_all_cells_V": {"mean": -0.156, "standard_error": 0.06, "cells": 126, "mean_from_the_stack_with_no_layer": 0.112}, "r2SCAN": {"vacuum_step_hafnia_less_silica_eV": -0.893, "slab_gap_eV": 2.731, "highest_filled_state_shares": {"O": 0.94, "Si": 0.0, "Hf": 0.05, "Zr": 0.0, "Nb": 0.0}, "lowest_empty_state_shares": {"O": 0.35, "Si": 0.01, "Hf": 0.03, "Zr": 0.04, "Nb": 0.57}, "threshold_shift_V": -0.7, "largest_force_left_eV_per_angstrom": 0.106, "dopants": {"Nb": {"effective_coordination_number": 4.75, "oxygen_bond_angstrom": 1.913, "share_of_its_oxygens_on_Si": 0.33, "share_of_its_oxygens_on_Hf": 0.46}, "Zr": {"effective_coordination_number": 5.22, "oxygen_bond_angstrom": 2.077, "share_of_its_oxygens_on_Si": 0.33, "share_of_its_oxygens_on_Hf": 0.5}}, "Si_O_Si_bridges": 41, "oxygens_on_one_Si": 14, "O_O_bonds": 0}, "structure_from_the_learned_potentials": {"cell_angstrom": [10.5, 10.5, 29.0], "elements": "O O O Si O Si O Si O O O Si Si O Si O Si O O Si O O O Si Si O O O Si Si O Si O Si O Si O Si O Si O O Si O Si O O O O Si O O O O O O O O O O Si O Si O Si O O O O O Si O O O O O Hf O Hf Hf Hf Hf O O O O Hf O O Hf O O Hf O O Hf O O Hf O O O Hf O O O O Hf O Hf Hf O O O Hf O Hf O Hf O Hf O O Hf O O O O O O O O O O Hf Hf O Hf O Hf O O Hf O O O O O Zr Zr O O O O O Nb O O O Nb O O O Nb Nb Nb Nb O O O O", "tags": "000101100101110000010110110111000110101010011011010010101100001101010001111121112211212122222212221121112121221222111212111222212112112122122112111111111111111111111111111", "positions_angstrom": [[5.747, 2.725, 7.359], [1.735, 3.892, 5.391], [0.318, 4.396, 7.537], [6.654, 2.66, 8.715], [6.294, 5.914, 7.219], [5.161, 1.968, 11.287], [2.232, 4.399, 9.668], [0.259, 4.372, 5.91], [9.318, 0.576, 5.129], [4.07, 8.056, 15.761], [5.131, 6.697, 5.124], [9.671, 10.003, 10.551], [0.793, 4.944, 9.051], [3.671, 2.582, 10.98], [8.843, 1.992, 5.789], [10.344, 5.91, 5.507], [7.461, 5.685, 8.321], [9.013, 8.357, 5.769], [1.593, 8.544, 7.493], [6.666, 10.319, 9.847], [6.5, 4.325, 5.168], [5.753, 9.094, 9.266], [9.972, 10.328, 12.129], [5.953, 2.95, 5.77], [1.421, 8.129, 9.064], [4.791, 5.047, 10.725], [3.918, 0.04, 8.356], [10.079, 4.47, 10.078], [9.169, 4.305, 11.413], [4.23, 8.956, 8.691], [9.634, 3.344, 5.299], [9.035, 6.769, 5.971], [1.346, 0.962, 8.161], [3.347, 4.2, 10.876], [5.663, 0.441, 10.997], [6.416, 5.857, 5.59], [0.273, 8.937, 9.944], [2.049, 9.017, 6.01], [6.55, 10.243, 15.614], [10.226, 0.905, 8.192], [6.951, 6.36, 9.714], [4.352, 7.884, 7.462], [3.193, 3.701, 6.119], [0.967, 6.566, 9.079], [6.353, 5.526, 10.995], [0.735, 9.336, 5.153], [2.959, 8.416, 9.619], [5.97, 2.814, 10.161], [9.304, 1.963, 7.358], [2.514, 2.377, 16.549], [8.743, 6.346, 7.544], [9.842, 10.011, 7.465], [9.596, 5.38, 12.58], [4.4, 3.028, 5.206], [7.091, 1.053, 8.821], [3.531, 5.275, 6.6], [5.386, 2.148, 12.894], [9.991, 6.944, 15.534], [7.236, 1.981, 5.454], [2.794, 10.474, 6.118], [9.833, 9.723, 5.865], [7.792, 6.409, 5.016], [6.933, 8.814, 16.239], [9.703, 10.245, 15.149], [3.943, 6.858, 6.226], [9.848, 0.913, 9.754], [7.516, 4.09, 8.638], [7.564, 4.442, 11.253], [2.828, 7.73, 5.413], [3.059, 2.506, 7.241], [2.815, 0.906, 7.471], [8.072, 9.65, 10.39], [10.415, 5.009, 18.428], [3.162, 9.583, 17.74], [4.586, 5.698, 14.363], [0.571, 7.352, 17.757], [0.469, 5.649, 23.554], [8.048, 6.93, 19.013], [7.532, 2.002, 19.595], [0.58, 10.247, 19.917], [2.22, 8.314, 22.449], [7.468, 5.65, 23.554], [8.407, 8.845, 16.958], [2.551, 5.748, 16.159], [7.469, 6.902, 21.97], [9.588, 8.61, 20.272], [9.218, 8.313, 22.452], [2.387, 3.146, 20.347], [7.466, 4.178, 22.166], [5.715, 3.062, 22.456], [0.467, 9.428, 22.166], [9.216, 4.502, 23.981], [7.469, 0.398, 23.56], [7.466, 1.651, 21.978], [6.184, 5.526, 16.362], [0.468, 0.397, 23.56], [5.723, 9.75, 23.982], [2.218, 4.5, 23.984], [7.423, 3.852, 16.718], [1.837, 8.428, 20.252], [7.471, 9.431, 22.163], [3.885, 7.17, 18.826], [7.552, 5.429, 20.137], [1.164, 3.259, 16.958], [5.713, 1.694, 23.933], [9.233, 4.461, 16.08], [2.216, 6.942, 23.922], [0.462, 3.774, 19.873], [5.718, 6.945, 23.924], [3.967, 5.65, 23.552], [4.352, 6.322, 17.029], [3.964, 4.176, 22.164], [9.216, 9.749, 23.984], [9.22, 1.692, 23.933], [0.547, 5.459, 16.622], [8.03, 0.133, 19.432], [3.802, 5.468, 20.007], [2.215, 1.69, 23.935], [0.175, 6.833, 19.793], [5.715, 4.504, 23.978], [3.85, 9.129, 19.593], [1.735, 5.568, 20.106], [5.74, 8.425, 20.349], [2.216, 3.059, 22.459], [0.468, 6.901, 21.969], [3.968, 6.902, 21.969], [2.22, 9.748, 23.979], [5.702, 2.644, 20.301], [9.22, 6.943, 23.926], [0.145, 10.0, 17.916], [4.149, 4.749, 18.231], [0.468, 1.65, 21.977], [0.364, 1.736, 19.044], [5.662, 5.434, 20.602], [9.216, 3.062, 22.458], [3.914, 1.782, 19.676], [3.965, 1.651, 21.977], [5.721, 8.314, 22.45], [9.517, 5.393, 20.65], [3.97, 0.397, 23.56], [3.972, 9.43, 22.166], [9.1, 2.93, 20.389], [7.331, 8.779, 19.183], [0.468, 4.177, 22.167], [7.558, 0.833, 13.536], [0.78, 4.738, 14.556], [6.191, 2.544, 15.714], [1.763, 0.968, 16.17], [10.344, 1.449, 17.126], [2.83, 4.696, 14.289], [3.197, 3.033, 15.213], [3.537, 2.126, 17.749], [9.848, 2.31, 14.766], [2.716, 4.638, 12.303], [6.938, 7.741, 14.983], [6.39, 6.076, 14.303], [7.279, 4.04, 18.664], [9.415, 2.966, 12.393], [8.415, 2.101, 17.491], [5.802, 1.192, 14.565], [4.134, 0.373, 14.85], [7.567, 4.583, 14.274], [6.359, 6.377, 12.4], [10.3, 8.52, 16.414], [9.345, 0.784, 13.684], [9.54, 4.171, 14.086], [3.088, 9.597, 15.946], [2.511, 0.282, 20.065], [5.056, 0.204, 19.336], [6.065, 8.42, 17.551], [1.421, 8.879, 15.441]]}, "structure_after_r2SCAN": {"cell_angstrom": [10.5, 10.5, 29.0], "elements": "O O O Si O Si O Si O O O Si Si O Si O Si O O Si O O O Si Si O O O Si Si O Si O Si O Si O Si O Si O O Si O Si O O O O Si O O O O O O O O O O Si O Si O Si O O O O O Si O O O O O Hf O Hf Hf Hf Hf O O O O Hf O O Hf O O Hf O O Hf O O Hf O O O Hf O O O O Hf O Hf Hf O O O Hf O Hf O Hf O Hf O O Hf O O O O O O O O O O Hf Hf O Hf O Hf O O Hf O O O O O Zr Zr O O O O O Nb O O O Nb O O O Nb Nb Nb Nb O O O O", "tags": "000101100101110000010110110111000110101010011011010010101100001101010001111121112211212122222212221121112121221222111212111222212112112122122112111111111111111111111111111", "positions_angstrom": [[5.747, 2.725, 7.359], [1.735, 3.892, 5.391], [0.318, 4.396, 7.537], [6.658, 2.668, 8.702], [6.294, 5.914, 7.219], [5.133, 2.073, 11.25], [2.256, 4.454, 9.59], [0.259, 4.372, 5.91], [9.318, 0.576, 5.129], [4.114, 8.495, 15.461], [5.131, 6.697, 5.124], [9.657, 10.046, 10.569], [0.798, 4.974, 9.026], [3.633, 2.678, 10.975], [8.843, 1.992, 5.789], [10.344, 5.91, 5.507], [7.461, 5.685, 8.321], [9.013, 8.357, 5.769], [1.593, 8.544, 7.493], [6.637, 10.356, 9.893], [6.5, 4.325, 5.168], [5.728, 9.118, 9.318], [9.972, 10.464, 12.116], [5.953, 2.95, 5.77], [1.403, 8.153, 9.071], [4.825, 5.106, 10.634], [3.918, 0.04, 8.356], [10.077, 4.479, 10.01], [9.167, 4.367, 11.343], [4.224, 8.958, 8.698], [9.634, 3.344, 5.299], [9.035, 6.769, 5.971], [1.346, 0.962, 8.161], [3.36, 4.304, 10.815], [5.632, 0.527, 11.019], [6.416, 5.857, 5.59], [0.261, 8.974, 9.956], [2.049, 9.017, 6.01], [6.545, 10.566, 15.51], [10.226, 0.905, 8.192], [6.998, 6.404, 9.684], [4.352, 7.884, 7.462], [3.193, 3.701, 6.119], [0.936, 6.599, 9.07], [6.376, 5.568, 10.948], [0.735, 9.336, 5.153], [2.946, 8.426, 9.62], [5.911, 2.867, 10.088], [9.304, 1.963, 7.358], [2.583, 2.819, 16.364], [8.743, 6.346, 7.544], [9.842, 10.011, 7.465], [9.606, 5.525, 12.408], [4.4, 3.028, 5.206], [7.084, 1.064, 8.843], [3.531, 5.275, 6.6], [5.466, 2.43, 12.79], [10.027, 7.363, 15.343], [7.236, 1.981, 5.454], [2.794, 10.474, 6.118], [9.833, 9.723, 5.865], [7.792, 6.409, 5.016], [6.976, 9.106, 16.022], [9.734, 10.687, 15.059], [3.943, 6.858, 6.226], [9.832, 0.936, 9.74], [7.516, 4.09, 8.638], [7.557, 4.449, 11.213], [2.828, 7.73, 5.413], [3.059, 2.506, 7.241], [2.815, 0.906, 7.471], [8.05, 9.7, 10.436], [10.421, 5.452, 18.205], [3.208, 9.966, 17.495], [4.711, 6.091, 14.283], [0.662, 7.781, 17.528], [0.557, 6.058, 23.274], [8.197, 7.294, 18.767], [7.617, 2.384, 19.354], [0.686, 10.668, 19.695], [2.308, 8.722, 22.169], [7.556, 6.058, 23.274], [8.42, 9.222, 16.793], [2.632, 6.233, 15.971], [7.558, 7.311, 21.69], [9.617, 9.018, 20.014], [9.306, 8.722, 22.172], [2.496, 3.568, 20.061], [7.555, 4.587, 21.886], [5.803, 3.471, 22.176], [0.556, 9.837, 21.886], [9.305, 4.91, 23.701], [7.558, 0.806, 23.28], [7.554, 2.06, 21.698], [6.366, 5.937, 16.173], [0.556, 0.805, 23.28], [5.811, 10.159, 23.701], [2.306, 4.908, 23.704], [7.518, 4.215, 16.513], [1.901, 8.847, 19.989], [7.559, 9.839, 21.883], [3.936, 7.581, 18.61], [7.643, 5.811, 19.893], [1.265, 3.714, 16.821], [5.801, 2.103, 23.652], [9.349, 4.86, 15.923], [2.304, 7.351, 23.642], [0.553, 4.178, 19.58], [5.806, 7.354, 23.644], [4.055, 6.058, 23.272], [4.504, 6.823, 16.823], [4.053, 4.585, 21.884], [9.304, 10.157, 23.704], [9.308, 2.101, 23.652], [0.642, 5.927, 16.437], [8.116, 0.521, 19.171], [3.888, 5.849, 19.74], [2.304, 2.098, 23.655], [0.222, 7.225, 19.547], [5.804, 4.913, 23.698], [3.945, 9.536, 19.349], [1.806, 5.968, 19.801], [5.851, 8.844, 20.06], [2.304, 3.468, 22.179], [0.556, 7.31, 21.689], [4.056, 7.311, 21.688], [2.309, 10.156, 23.699], [5.786, 3.046, 20.04], [9.309, 7.352, 23.646], [0.21, 10.381, 17.701], [4.294, 5.206, 17.946], [0.556, 2.058, 21.697], [0.458, 2.112, 18.811], [5.748, 5.851, 20.349], [9.304, 3.47, 22.178], [4.013, 2.175, 19.428], [4.053, 2.059, 21.697], [5.809, 8.722, 22.17], [9.592, 5.79, 20.453], [4.058, 0.806, 23.279], [4.061, 9.838, 21.885], [9.188, 3.332, 20.111], [7.491, 9.144, 18.939], [0.556, 4.585, 21.887], [7.618, 1.146, 13.437], [0.866, 5.155, 14.389], [6.216, 2.902, 15.614], [1.832, 1.414, 15.971], [10.416, 1.815, 16.891], [2.929, 5.154, 14.158], [3.266, 3.477, 15.03], [3.646, 2.55, 17.516], [9.978, 2.645, 14.701], [2.748, 4.885, 12.183], [7.066, 8.117, 14.71], [6.535, 6.379, 14.184], [7.346, 4.422, 18.438], [9.504, 3.081, 12.345], [8.499, 2.491, 17.27], [5.861, 1.536, 14.478], [4.158, 0.788, 14.652], [7.663, 4.828, 14.174], [6.421, 6.504, 12.272], [10.349, 8.952, 16.207], [9.398, 1.156, 13.519], [9.667, 4.462, 14.017], [3.112, 9.999, 15.706], [2.612, 0.692, 19.831], [5.133, 0.602, 19.014], [6.094, 8.568, 17.276], [1.429, 9.318, 15.183]]}, "run_times": ["melt and quench of 2 cells with the learned potential PET-MAD, 64 runs (171 atoms): 4,089 to 6,558 s each on 4 vCPUs (AMD EPYC).", "r²SCAN relaxation, 128 runs (171 atoms): 105 to 1,025 s each on 16 vCPUs (AMD EPYC, Intel Xeon).", "HSE06 single point, 4 runs (171 atoms): 503 to 756 s each on 16 vCPUs (AMD EPYC)."]}